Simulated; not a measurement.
{"formula": "Sr2SnS4", "space_group": "P2_1/c", "property": "Bader charges", "method": {"name": "r²SCAN+rVV10, with Bader's analysis of the density", "program": "our DFT code", "known_error": "In our tests on over 100 crystals, our DFT code's and VASP's mean charges of an element differed by 0.01 e in the median, and by about 0.3 e at most, in perchlorates, where our DFT code's match a calculation with all the electrons."}, "notes": ["Sites are numbered by element in the order of the structure's list, and are given only where an element's atoms differ by 0.05 e or more.", "A Bader charge is not an oxidation state: in a salt it's usually smaller, and in an alloy it also counts how the atoms share the space.", "Our own script averages the atoms' charges, and gives any maximum of the density on a bond between two like atoms of a non-metal or metalloid to those atoms.", "The values leave out spin–orbit coupling.", "The remaining notes are on the crystal's structure and ground state.", "The gap in r²SCAN+rVV10 is typically 20 to 30% too narrow, by our tests."], "caution": "The crystal's structure or ground state is in some doubt; see the notes after the results.", "structure": {"cell": {"a": 8.367, "b": 8.15, "c": 11.458, "beta": 111.38}, "sites": [["Sr", "4e", 0.0462, 0.2184, 0.3621], ["Sr", "4e", 0.4518, 0.1362, 0.1781], ["Sn", "4e", 0.2938, 0.6863, 0.9815], ["S", "4e", 0.0694, 0.6192, 0.4198], ["S", "4e", 0.2349, 0.0227, 0.6075], ["S", "4e", 0.2723, 0.597, 0.7774], ["S", "4e", 0.4306, 0.1887, 0.9093]], "relaxed_in": "r²SCAN+rVV10", "starting_structure": "a guess, made by putting other elements into another crystal's structure, and relaxing or resizing it with learned potentials"}, "values": {"mean_charges_e": {"Sr": 1.57, "Sn": 1.53, "S": -1.17}, "charges_of_unlike_sites_e": {"S1": -1.12, "S2": -1.17, "S3": -1.2, "S4": -1.19}, "mean_basin_volumes_Å3": {"Sr": 19.5, "Sn": 17.5, "S": 31.4}}, "ground_state": {"method": "r²SCAN+rVV10", "program": "our DFT code", "energy_above_hull_meV_per_atom": 46, "magnetic_order": "none"}, "notes_on_the_results": {"notes": ["The remaining notes are on the crystal's structure and ground state.", "Another structure of this formula, a measured one (COD 1536641) in space group Ama2, lies 26 meV per atom below the crystal."]}, "run_times": {"this_property": ["Our DFT code, r²SCAN+rVV10 single point with Bader charges (28 atoms, 60 k-points): 14 s on 16 vCPUs (AMD EPYC)."]}}